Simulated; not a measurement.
{"formula": "Nd2O2(O2)", "space_group": "C2/m", "property": "effective masses", "method": {"name": "r²SCAN without spin–orbit coupling or phonons, as the bare bands' conductivity masses, averaged over each edge's carriers at 300 K", "program": "Our DFT code and BoltzTraP2 26.3.1", "known_error": "We have no test with 4f electrons in the core, and in our tests against HSE06 with spin–orbit coupling, r²SCAN's mean masses were 8% off for the electrons of 12 semiconductors and 13% off for the holes of nine, which were mostly too light."}, "notes": ["A carrier's mass is the harmonic mean over directions.", "The distance to the next band is the least at one k-point, among the states within 0.1 eV of the edge.", "Real 4f levels, which are left out, can lie within the gap, and then take the place of a band edge.", "Coordinates of k are in the reciprocal axes of the conventional cell.", "The remaining notes are on the crystal's structure and ground state.", "Nd is calculated as trivalent, with its 4f electrons held in the core, so their moment and levels are left out. Its PAW file is pslibrary's, regenerated with an added f projector that was set by agreement with VASP.", "The gap in r²SCAN is usually too narrow, but the 4f levels that are left out, above all Pr's and Tb's, can really lie inside a wide gap, and make the real one narrower still."], "structure": {"cell": {"a": 6.719, "b": 4.035, "c": 6.518, "beta": 97.93}, "sites": [["Nd", "4i", 0.1984, 0, 0.2311], ["O", "4i", 0.1525, 0, 0.8583], ["O", "4i", 0.4226, 0, 0.5714]], "relaxed_in": "r²SCAN", "starting_structure": "a calculated one from the Materials Project"}, "values": {"electron_mass_mₑ": 0.92, "electron_masses_by_direction_mₑ": {"along b": 0.71, "at 13° from a": 0.72, "at 13° from the normal to the ab plane": 2.1}, "electron_density_of_states_mass_mₑ": 1.6, "effective_density_of_conduction_states_at_300_K_per_cm3": 5e+19, "conduction_bottom_at": "near k = (0.99, 0.33, −0.51)", "distance_to_the_next_conduction_band_eV": 0.6, "hole_mass_mₑ": 1.6, "hole_masses_by_direction_mₑ": {"along b": 0.95, "at 11° from the normal to the bc plane": 1.8, "at 11° from c": 4.2}, "hole_density_of_states_mass_mₑ": 3.5, "effective_density_of_valence_states_at_300_K_per_cm3": 1.7e+20, "valence_top_at": "zone-boundary point k = (0.5, 0.5, −0.5)", "distance_to_the_next_valence_band_eV": 0.41}, "ground_state": {"method": "r²SCAN", "program": "our DFT code", "energy_above_hull_meV_per_atom": 0, "magnetic_order_without_4f_moments": "none"}, "run_times": {"this_property": ["Our DFT code, r²SCAN single point with band energies, 6 runs (6 atoms, 108 k-points): from 6 s (bands at 1 k-point) to 14 s (bands at 320 k-points) on 4 vCPUs (AMD EPYC), summing to 66 s.", "BoltzTraP2, band interpolation and Boltzmann transport (6 atoms, 4 bands, 699 irreducible k-points): 12 s on 4 vCPUs (Intel Xeon).", "Together these used 5.2 vCPU-minutes."]}}